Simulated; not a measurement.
{"formula": "Ba3GaPu2O9", "space_group": "P3", "property": "relaxed structure and formation energy", "method": {"name": "r²SCAN+U (U = 1 eV on Pu)", "program": "dft", "known_error": "On 18 oxides and halides of Np and Pu in our tests, each left out of the fit of its elements' energies, it missed measured formation enthalpies by 0.04 eV per atom on average, but, partly against estimated enthalpies, it put some halides 0.05 to 0.27 too low."}, "notes": ["A learned potential took the relaxation's first steps, and DFT finished it. No distortion of lower symmetry was looked for, except any that an order of spins or orbitals brings, so the crystal may be unstable against one.", "The values with spin–orbit coupling rest on a further run, with no atom moved and the spins started along c. All the others leave it out.", "The hull is built from a list of measured and predicted phases of these elements, in the same method. Most of those were relaxed by a learned potential and then loosely by DFT, which in a few left the potential's cell as it was.", "The energies of the metals with a U, and of O₂, F₂ and Cl₂, each have a shift that is fitted to measured formation enthalpies.", "The density takes Pu's mass number as 244.", "A label such as Ba1 counts that element's sites, in the structure's order.", "The formation energy is relative to bcc Ba, α-Ga, Pu's fitted energy and O₂'s fitted energy.", "Our list of phases has no other structure of this formula, so none was compared.", "The moments on plutonium are the spins alone, without the orbital moment, which opposes the spin and is usually as large or larger. The real moments on plutonium, and their order, may be quite different, or they may vanish.", "Plutonium has no stable isotope, so this crystal is radioactive.", "The formation energy isn't corrected for spin–orbit coupling.", "In our tests on NpO₂ and PuO₂, the gap in r²SCAN+U was 0.9 to 1.4 eV too narrow (against the measured gaps in McCleskey et al., J. Appl. Phys. 113, 013515, 2013).", "r²SCAN+U can choose the wrong magnetic order, or give one to a crystal that really has none.", "With a U, an order of the f orbitals can distort a crystal far more than it really does."], "caution": "Some of these results are doubtful; see the notes after them.", "structure": {"cell": {"a": 5.973, "c": 7.39}, "sites": [["Ba", "1a", 0, 0, 0], ["Ba", "1b", "1/3", "2/3", 0.3392], ["Ba", "1c", "2/3", "1/3", 0.6538], ["Ga", "1a", 0, 0, 0.501], ["Pu", "1b", "1/3", "2/3", 0.8147], ["Pu", "1c", "2/3", "1/3", 0.1776], ["O", "3d", 0.1568, 0.3172, 0.6515], ["O", "3d", 0.3229, 0.1642, 0.3365], ["O", "3d", 0.5015, 0.4968, 0.0033]], "relaxed_in": "r²SCAN+U (U = 1 eV on Pu)", "before_relaxation": {"source": "a calculated one from the Alexandria database", "space_group": "P-3m1", "cell": {"a": 6.011, "c": 7.421}, "sites": [["Ba", "1a", 0, 0, 0], ["Ba", "2d", "1/3", "2/3", 0.344], ["Ga", "1b", 0, 0, 0.5], ["Pu", "2d", "1/3", "2/3", 0.8225], ["O", "3e", 0.5, 0, 0], ["O", "6i", 0.1614, 0.8386, 0.6597]]}}, "values": {"formation_energy_eV_per_atom": -3.072, "energy_above_hull_meV_per_atom": 23, "band_gap_eV": 1.32, "gap_is_direct": true, "least_direct_gap_eV": 1.32, "density_g_per_cm3": 8.1, "volume_Å3_per_atom": 15.22, "magnetic_order": "ferromagnetic", "kind_of_order_is_decided_in_this_method": false, "net_moment_μB_per_formula_unit": 7.0, "band_gap_with_spin_orbit_eV": 1.26, "dimensions_of_bonding": 3, "is_polar": true, "nearest_neighbours_Å": {"Ga–O": 1.98, "Pu–O": 2.13, "Ba–O": 2.93}, "neighbours": {"Ba1, Ba2 and Ba3": "12 O at 2.93 to 3.09 Å [BaO₁₂ cuboctahedron]", "Ga": "6 O (3 at 1.98 and 3 at 2.07 Å) [GaO₆ octahedron]", "Pu1": "6 O (3 at 2.17 and 3 at 2.24 Å) [PuO₆ octahedron, angles 85 to 92°]", "Pu2": "6 O at 2.13 Å [PuO₆ octahedron]", "O1 and O2": "1 Ga at 1.98 to 2.07 Å, 1 Pu at 2.13 to 2.17 Å and 4 Ba at 2.93 to 3.05 Å", "O3": "2 Pu at 2.13 and 2.24 Å (179° apart) and 4 Ba at 2.98 to 3.09 Å"}, "shortest_distances_of_other_pairs_Å": {"Ba–Pu": 3.51, "Ba–Ga": 3.63}, "lowest_mixture_of_other_formulas": [{"formula": "BaPuO3", "space_group": "Pnma", "share_of_atoms": 0.417, "formation_energy_eV_per_atom": -3.381, "structure_is_from": "the Materials Project"}, {"formula": "Ba3Ga4O9", "space_group": "P-1", "share_of_atoms": 0.267, "formation_energy_eV_per_atom": -2.611, "structure_is_from": "the Materials Project"}, {"formula": "Ba2PuO5", "space_group": "C2/c", "share_of_atoms": 0.267, "formation_energy_eV_per_atom": -3.037, "structure_is_from": "Alexandria"}, {"formula": "PuO2", "space_group": "Fm-3m", "share_of_atoms": 0.05, "formation_energy_eV_per_atom": -3.613, "structure_is_from": "the Materials Project"}], "energy_above_that_mixture_meV_per_atom": 23}, "notes_on_the_results": {"notes": ["The crystal's structure is within 0.1 Å of space group P3m1.", "The crystal's relaxation began in space group P-3m1 with 15 atoms in the primitive cell, and didn't keep that symmetry.", "Through its 12 O, Ba1 shares faces with 6 Ba, 2 Ga and 6 Pu, and corners with 12 Ba. Through their 12 O, Ba2 and Ba3 each share faces with 6 Ba, 3 Ga and 5 Pu, and corners with 12 Ba. Through its 6 O, Ga shares faces with 8 Ba, and corners with 6 Pu. Through its 6 O, each Pu shares faces with 8 Ba, and corners with 3 Ga and 3 Pu (Pu–O–Pu 179°).", "The magnetic order is undecided, since the lowest states are too close to rank with confidence.", "Occupations of the f shells' natural orbitals, out of 1 for each spin, with U = 1 eV on Pu: Pu2, majority 0.99 × 3, 0.33, 0.31 × 2, 0.03 and minority 0.20 × 3, 0.08 × 3, 0.00; Pu1, majority 0.99, 0.98 × 3, 0.17 × 2, 0.11 and minority 0.13 × 2, 0.11, 0.05 × 3, 0.00. These 5f orbitals are found without spin–orbit coupling, which would mix them, so the real states are combinations of them.", "The electrons with a U may settle in several states, and this is the lowest that a search found in this cell. The orbitals with a U have less symmetry than the starting structure, and the atoms were free to follow.", "The band gap is direct, at a point near k = (0.65, −0.32, 0.48). Both edges of the gap belong to the majority spin. The conduction bands are as low at L, to within 0.01 eV. Here k is in the reciprocal axes of the conventional cell."]}, "run_times": {"relaxation_and_ground_state": ["The learned potential PET-OMat, first guess at the structure, which DFT may not use (15 atoms): 8 s on 4 vCPUs (Intel Xeon).", "r²SCAN+U single point, 16 runs (spin-polarised): from 31 s (15 atoms, 24 k-points, light settings) to 2.6 min (15 atoms, 48 k-points) on 4 vCPUs (Intel Xeon), summing to 25 min.", "r²SCAN+U single point, 5 runs (spin-polarised, light settings): from 25 s (30 atoms, 12 k-points) to 3.5 min (60 atoms, 16 k-points) on 16 vCPUs (Intel Xeon), summing to 6.5 min.", "r²SCAN+U search for the lowest filling of the orbitals, 3 runs (15 atoms, spin-polarised, light settings): from 46 s (12 k-points) to 16 min (18 k-points) on 4 vCPUs (Intel Xeon), summing to 21 min.", "r²SCAN+U relaxation, 7 runs (spin-polarised): from 2.1 min (15 atoms, 192 k-points, 2 steps) to 5.4 min (30 atoms, 32 k-points, 14 steps) on 16 vCPUs, summing to 25 min.", "r²SCAN+U single point with band energies, 3 runs (15 atoms, 192 k-points, spin-polarised): from 87 s (bands at 75 k-points) to 98 s (bands at 53 k-points) on 16 vCPUs (Intel Xeon), summing to 4.6 min.", "r²SCAN+U single point with band energies (15 atoms, 24 k-points, bands at 13 k-points, spin-polarised): 92 s on 4 vCPUs (Intel Xeon).", "r²SCAN+U+SOC single point with band energies (15 atoms, 24 k-points, bands at 13 k-points): 2.5 min on 16 vCPUs (Intel Xeon).", "Together these used 13 vCPU-hours."]}}